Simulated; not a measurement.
{"formula": "Sc4Ir5Al", "space_group": "P4/mmm", "property": "plasma frequency and Fermi velocity", "method": {"name": "r²SCAN", "program": "The DFT code and BoltzTraP2 26.3.1", "known_error": "In our tests on 28 metals, its plasma frequencies missed the measured ones by 13% in the median and were mostly too high, most of all in the magnets Fe and FeSn, at 1.7 and 2.6 times the measured."}, "caution": "Some of these results are doubtful; see the notes after them.", "structure": {"cell": {"a": 3.172, "c": 15.829}, "sites": [["Sc", "2g", 0, 0, 0.1023], ["Sc", "2g", 0, 0, 0.3068], ["Ir", "1c", 0.5, 0.5, 0], ["Ir", "2h", 0.5, 0.5, 0.2046], ["Ir", "2h", 0.5, 0.5, 0.4096], ["Al", "1b", 0, 0, 0.5]], "relaxed_in": "r²SCAN", "starting_structure": "a calculated one from the Alexandria database"}, "values": {"plasma_frequency_eV": null, "rms_fermi_velocity_1e5_m_per_s": null, "resistivity_times_mean_free_path_1e-16_ohm_m2": null}, "ground_state": {"method": "r²SCAN", "program": "dft", "energy_above_hull_meV_per_atom": 23, "magnetic_order": "none"}, "notes_on_the_results": {"notes": ["The sums over the Fermi surface are at 300 K, without spin–orbit coupling. The plasma frequency is Drude's, unscreened. All electrons are taken to have one mean free path λ, which isn't calculated. Correlations that make electrons heavier are left out. The figures below failed a check, so they are only a guide, and aren't given as values.", "The plasma frequency is 2.71 eV in the ab plane and 1.32 along c, with a root mean square of 2.34. The root-mean-square velocity is 4.67 × 10⁵ m/s. On their own k-mesh, these sums have 0.15 states per eV and atom at the Fermi level.", "The resistivity times λ is 39.5 × 10⁻¹⁶ Ω m² in the ab plane and 105 along c, with a harmonic mean of 49.9.", "These figures aren't quite converged: between the two densest k-meshes that were used, the lowest, the middle and the highest plasma frequency differ by 0.00, 0.11 and 0.11 eV, and their root mean square by 4%.", "These figures fail our check of the slopes at some points, where the interpolated ones are about 7% too shallow."]}, "run_times": {"this_property": ["r²SCAN single point with band energies (10 atoms, 288 k-points, bands at 63 k-points): 21 s on 4 vCPUs (AMD EPYC).", "r²SCAN single point with band energies, 29 runs (10 atoms, 288 k-points): from 10 s (bands at 144 k-points) to 31 s (bands at 1,181 k-points) on 16 vCPUs, summing to 11 min.", "BoltzTraP2, band interpolation and Boltzmann transport, 5 runs (10 atoms, 11 bands): from 10 s (63 irreducible k-points) to 61 s (2,079 irreducible k-points) on 4 vCPUs (AMD EPYC), summing to 2.1 min.", "BoltzTraP2, band interpolation and Boltzmann transport, 2 runs (10 atoms, 11 bands): 2.4 min (5,766 irreducible k-points) and 28 min (15,351 irreducible k-points) on 32 vCPUs (AMD EPYC).", "Together these used 19 vCPU-hours."]}}